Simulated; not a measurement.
{"formula": "HgCr2Se4", "space_group": "Fd-3m", "property": "relaxed structure and ground state", "method": {"name": "OFR2", "program": "VASP 6.6.1", "in_general": "The crystal is relaxed with density functional theory in VASP, a plane-wave PAW code, using OFR2, a meta-GGA functional that takes the density's Laplacian in place of the orbitals' kinetic energy, with spin. DFT starts from a learned potential's guess (PET-MAD or PET-OMat) where that lies near the starting structure, and from the starting structure too where the guess goes far. A few collinear magnetic orders are tried wherever a moment survives, and the relaxation keeps the starting symmetry unless such an order lowers it. All this is at 0 K, for perfectly ordered crystals, without zero-point energy, spin–orbit coupling, a Hubbard U or long-range dispersion forces. VASP gives the energies, forces and stresses, and our own optimiser moves the atoms and the cell, with the stress corrected for the finite cutoff. In our tests 14 of 17 magnets with up to four atoms gave a result, for 4 to 38 core-hours each, and most larger ones hadn't after three hours on 16 CPUs. Its stress missed its energy's slope by enough to move the volumes of elemental H, Mn and Fe by 4 to 5%, and its forces on Zr were noisy by up to 0.08 eV/Å. Two elements that it doesn't take here converged in it to energies that seem too low by over 0.1 eV per atom, and a compound could do the same.", "caveats": ["The ground state's runs didn't search the filling of the open d or f shell, so a state of lower energy, perhaps with a gap, may have been missed.", "In our tests this functional took one or more elements, which it isn't run on, to energies that seem too low by over 0.1 eV per atom. A compound could do the same."]}, "structure": {"origin_choice": 2, "cell": {"a": 10.714}, "sites": [["Hg", "8a", 0.125, 0.125, 0.125], ["Cr", "16d", 0.5, 0.5, 0.5], ["Se", "32e", 0.2657, 0.2657, 0.2657]], "relaxed_in": "OFR2", "starting_structure": "a calculated one from the Materials Project", "before_relaxation": {"space_group": "Fd-3m", "origin_choice": 2, "cell": {"a": 10.838}, "sites": [["Hg", "8a", 0.125, 0.125, 0.125], ["Cr", "16d", 0.5, 0.5, 0.5], ["Se", "32e", 0.2655, 0.2655, 0.2655]]}}, "values": {"volume_Å3_per_atom": 21.96, "density_g_per_cm3": 6.7, "formation_energy_eV_per_atom": -0.567, "band_gap_eV": 0.0, "magnetic_order": "ferromagnetic", "net_spin_moment_μB_per_formula_unit": 6.0, "largest_atomic_spin_moment_μB": 2.8}, "notes_on_the_results": {"notes": ["Relaxed HgCr₂Se₄: space group Fd-3m, 14 atoms in the primitive cell, 21.96 Å³ per atom, 6.70 g/cm³", "Neighbours: Hg has 4 Se at 2.61 Å [HgSe₄ tetrahedron]. Cr has 6 Se at 2.52 Å [CrSe₆ octahedron, angles 82 to 98°]. Se has 3 Cr at 2.52 Å and 1 Hg at 2.61 Å. The shortest Cr–Cr distance is 3.79 Å.", "Formation energy: −0.567 eV per atom, from solid Hg (space group R-3m), antiferromagnetic bcc Cr (space group Im-3m) and trigonal Se (space group P3_121).", "Magnetism: ferromagnetic, with a net moment of 6.00 μB per formula unit (μ₀M = 0.455 T). The moments within atomic spheres, whose radii are about 0.4 of each atom's shortest bond and so grow with it, are Cr 2.80, Se −0.06 μB.", "This is the lowest state found from six collinear starts. On the structure relaxed from parallel spins, rougher runs with fewer k-points give the states these energies in meV per Cr, by the share of Cr–Cr pairs that are opposed: parallel, 0; 1/4 at 3.79 Å and half at 6.56 Å, +11.0; 1/3 at 3.79 Å and 2/3 at 6.56 Å, +13.4; 2/3 at 3.79 Å and 1/3 at 6.56 Å, +41. With each relaxed and with the full k-points, the best other state lies 7.6 meV per Cr higher. The gap depends on that small lead: on the k-points of the final runs in OFR2, the opposed order at +7.6 meV per Cr has a gap of about 0.6 eV, where this one has none. The list leaves out further states, from +49 up.", "Band gap (OFR2): none, as the valence and conduction bands overlap, by at least 0.03 eV. The density of states at the Fermi level, averaged over about 0.1 eV, is under 0.02 per eV per atom. It is a half-metal: the majority spin has a gap of 0.67 eV, with the Fermi level 0.14 eV above the gap's lower edge."]}, "run_times": {"this_calculation": ["VASP, OFR2 single point, 5 runs (14 atoms, light settings): from 3.9 min (5×5×5 k-mesh) to 11 min (128 k-points, spin-polarised) on 4 vCPUs, summing to 32 min.", "VASP, OFR2 single point, 6 runs (spin-polarised): from 6.0 min (14 atoms, 5×5×5 k-mesh, light settings) to 3.4 h (28 atoms, 108 k-points) on 16 vCPUs, summing to 4.7 h.", "The learned potential PET-OMat, finite-difference Hessian to precondition DFT's relaxation, 2 runs: 8 s (14 atoms) and 10 s (28 atoms) on 4 vCPUs.", "VASP, OFR2 relaxation (14 atoms, 4×4×4 k-mesh, spin-polarised, 4 steps): 30 min on 16 vCPUs (Intel Xeon).", "VASP, OFR2 relaxation (28 atoms, 108 k-points, spin-polarised, 3 steps): 5.4 h on 32 vCPUs (Intel Xeon).", "VASP, OFR2 single point with band energies (14 atoms, 6×6×6 k-mesh, bands at 110 k-points, spin-polarised): 33 min on 16 vCPUs (Intel Xeon).", "Together these used 268 vCPU-hours."]}}